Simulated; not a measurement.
{"material": "amorphous Sb₂₂As₂₀S₃₂Se₂₆", "nominal_atomic_percent": {"As": 20.0, "S": 32.0, "Sb": 22.0, "Se": 26.0}, "how_its_cells_were_made": "A learned potential (a NEP) cooled 6 melts of about 100 atoms (starting temperature 1200 K) at 0.7 K/ps, under 0.3 GPa, and another, PET-MAD, annealed them. VASP, in r²SCAN+rVV10 without spin, then relaxed each glass's atoms and volume at 0 K. The melts were cooled under a load, which was chosen to bring six trial glasses near their measured densities. So fast a quench leaves more disorder than a real glass has, and the composition may really crystallise or unmix.", "cell": "Number 1 of 6. One cell's values scatter about the glass's.", "atoms_in_the_cell": {"As": 20, "S": 32, "Sb": 22, "Se": 26}, "structure": {"method": "A learned potential's quench, last relaxed in r²SCAN+rVV10 by our DFT code.", "cubic_cell_side_angstrom": 14.078, "positions_angstrom": {"As": [[0.23, 6.42, 12.24], [0.27, 4.08, 1.67], [12.45, 7.43, 1.84], [5.01, 10.14, 0.77], [6.5, 2.19, 2.73], [3.17, 1.78, 1.32], [11.25, 13.2, 0.87], [5.28, 12.44, 11.35], [2.83, 13.79, 4.49], [3.88, 7.95, 5.01], [2.7, 3.69, 6.19], [7.78, 0.7, 11.56], [3.76, 8.01, 1.21], [2.07, 11.36, 0.06], [5.11, 7.04, 13.39], [8.71, 10.16, 0.39], [13.68, 5.6, 5.53], [7.0, 12.92, 13.11], [13.13, 10.62, 1.43], [6.67, 10.94, 3.7]], "S": [[3.19, 6.32, 12.45], [2.57, 8.9, 7.71], [4.65, 4.46, 7.16], [8.47, 7.45, 3.99], [0.77, 13.98, 5.5], [0.83, 9.51, 0.63], [6.17, 14.08, 10.04], [3.53, 13.61, 12.22], [9.67, 11.75, 1.69], [12.95, 13.52, 8.18], [11.92, 10.5, 9.89], [9.26, 8.12, 10.69], [0.36, 11.99, 2.72], [3.59, 11.59, 1.76], [6.81, 2.08, 13.12], [9.25, 5.08, 12.84], [8.89, 4.84, 6.43], [11.85, 8.47, 3.7], [11.45, 2.33, 2.28], [1.67, 2.83, 8.04], [3.67, 10.12, 12.99], [5.83, 5.14, 0.29], [3.88, 0.26, 6.43], [11.4, 2.4, 9.85], [2.74, 1.79, 3.54], [9.41, 13.76, 8.78], [10.33, 8.69, 13.94], [0.33, 6.2, 2.41], [8.33, 0.88, 2.48], [5.98, 13.08, 3.77], [1.06, 9.02, 11.11], [13.91, 3.46, 4.86]], "Sb": [[1.5, 2.9, 12.47], [13.32, 8.55, 9.46], [2.7, 0.21, 9.98], [7.11, 5.61, 5.0], [6.99, 8.83, 10.41], [9.62, 1.98, 7.95], [13.4, 2.59, 7.19], [3.51, 5.6, 10.1], [9.24, 6.33, 8.88], [8.93, 6.71, 0.6], [2.98, 9.98, 9.86], [10.1, 1.76, 4.26], [7.68, 9.15, 6.63], [11.52, 14.06, 10.14], [5.52, 2.42, 8.32], [11.66, 11.51, 7.63], [9.43, 2.41, 0.81], [6.9, 4.42, 12.23], [13.49, 0.12, 3.41], [6.21, 13.35, 6.23], [10.58, 6.6, 4.96], [1.76, 10.78, 6.28]], "Se": [[7.4, 1.56, 6.11], [13.35, 10.13, 6.22], [1.88, 5.96, 6.33], [7.78, 3.2, 9.44], [5.22, 10.1, 5.48], [1.98, 9.08, 4.17], [10.39, 8.13, 7.19], [1.5, 12.01, 9.24], [8.54, 11.26, 12.29], [8.59, 11.16, 5.16], [13.4, 4.23, 13.32], [12.57, 11.87, 13.49], [4.27, 3.19, 10.69], [7.77, 4.21, 2.86], [7.37, 10.72, 8.67], [1.09, 1.07, 0.31], [6.66, 6.84, 8.67], [10.97, 5.55, 1.79], [0.44, 1.17, 10.82], [12.17, 7.08, 11.35], [10.31, 0.52, 13.26], [12.55, 5.02, 7.62], [0.92, 5.14, 10.29], [11.32, 13.56, 4.7], [2.66, 4.17, 1.29], [4.91, 6.99, 3.05]]}}, "density": {"method": "The volume that VASP's r²SCAN+rVV10 gave after the learned potential's quench.", "known_error": "It was about 4% under the measured density in 32 chalcogenide glasses and films.", "g_per_cm3": 4.32}, "thermal_conductivity": {"method": "Calculated by the harmonic theory of Allen and Feldman, in r²SCAN+rVV10 without spin, by our plane-wave PAW DFT code. That relaxed the cell's atoms again at its volume, to 0.003 eV/Å, and found its force constants by perturbation theory, at 300 eV and Γ. They were interpolated to 4×4×4 wavevectors, with the long-ranged forces of the Born charges. A mode's diffusivity sums its couplings to the others by the heat flux, and we gave that sum's delta function a Gaussian's standard deviation of 0.43 meV, which is four spacings of the lower half of the modes. The modes have Bose–Einstein statistics, and the structure is frozen at every temperature. Anharmonicity, the long free paths of sound waves, any electrons' heat and a film's interfaces are left out.", "known_error": "It usually reads low, and it failed its check on changes. For about 35 chalcogenide glasses and films at room temperature, it gave a median of about 0.75 of the measured value, and 0.6 to 1.15 for eight in ten. Most bulk selenides read about 0.7, as did Ge₂Sb₂Te₅, the best-measured film, while one laboratory's films and two Te-rich glasses mostly read high. It followed the changes among bulk Ge–Ga–Se glasses, but among like tellurides it did worse than assuming none. Other temperatures are unchecked, and many such glasses soften or crystallise below 600 K.", "at_300_k_w_per_m_k": 0.173, "along_x_y_and_z_at_300_k_w_per_m_k": [0.165, 0.185, 0.168], "by_temperature_w_per_m_k": {"100 K": 0.152, "150 K": 0.163, "200 K": 0.168, "250 K": 0.171, "300 K": 0.173, "400 K": 0.174, "500 K": 0.175, "600 K": 0.175}}, "dielectric_response": {"method": "Perturbation theory in r²SCAN+rVV10 by our DFT code, on one shifted k-point, with the ions' part from the harmonic modes at Γ. One soft mode can dominate that part in a cell.", "known_error": "These weren't checked against measurements, and defect levels in a quenched cell's gap can inflate them. In 99 chalcogenide cells the electronic constant was a median 6% above that of a method in VASP, and the static one 9%.", "electronic_dielectric_constant": 8.9, "static_dielectric_constant": 17.9, "mean_born_charges_e": {"As": 1.72, "S": -1.83, "Sb": 3.06, "Se": -1.66}}, "run_times": ["r²SCAN+rVV10 relaxation, perturbation theory with a field and Allen–Feldman sums in our DFT code (100 atoms): 909 s on 16 vCPUs (AMD EPYC)."]}